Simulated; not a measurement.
{"formula": "Ca3C3Se", "space_group": "P-6m2", "property": "band gap under pressure", "method": {"name": "r²SCAN, from cells of slightly less and more volume with the shape and atoms relaxed, at 0 K", "program": "dft", "known_error": "In our tests of r²SCAN on nine mostly stiff crystals without moments, the gap's dE/d ln V was on average 1.0 eV from the measured one and its dE/dP 7 meV per GPa, though a soft crystal's error per GPa can be many times that."}, "notes": ["The remaining notes are on the crystal's structure and ground state.", "The gap in r²SCAN is typically 20 to 30% too narrow, by our tests."], "caution": "Some of these results are doubtful; see the notes after them.", "values": {"gap_slope_with_pressure_meV_per_GPa": -6.5, "gap_slope_with_log_volume_eV": 0.41, "least_direct_gap_slope_with_log_volume_eV": -0.96, "hydrostatic_bulk_modulus_GPa": 63.3}, "structure": {"cell": {"a": 4.076, "c": 9.236}, "sites": [["Ca", "1a", 0, 0, 0], ["Ca", "2h", "1/3", "2/3", 0.3053], ["C", "1e", "2/3", "1/3", 0], ["C", "2i", "2/3", "1/3", 0.1439], ["Se", "1b", 0, 0, 0.5]], "relaxed_in": "r²SCAN", "starting_structure": "a calculated one from the Open Quantum Materials Database"}, "ground_state": {"method": "r²SCAN", "program": "dft", "energy_above_hull_meV_per_atom": 95, "band_gap_eV": 1.45, "magnetic_order": "none"}, "notes_on_the_results": {"notes": ["With 2% less and more volume (steps of 0.02 in ln V), and the shape and atoms relaxed, the pressure changes by +1.32 and −1.21 GPa, which is a bulk modulus of 63.3 GPa. Each 1% of volume changes a by 0.32% and c by 0.37%.", "The r²SCAN gap changes by −10 meV when squeezed and by +7 meV when stretched, so dE/d ln V is 0.41 eV and dE/dP is −6.5 meV per GPa.", "The least direct gap changes by +19 meV when squeezed and by −20 meV when stretched, so its dE/d ln V is −0.96 eV and its dE/dP is 15.2 meV per GPa.", "A slope of under 1 eV in the volume is within the method's error, so even its sign is unsure."]}, "run_times": {"this_property": ["r²SCAN relaxation in a fixed cell, 5 runs (7 atoms, 324 k-points): from 17 s (2 steps) to 26 s (4 steps) on 4 vCPUs (AMD EPYC), summing to 1.8 min.", "r²SCAN single point with band energies, 3 runs (7 atoms, 108 k-points, bands at 40 k-points): 9 to 10 s each on 4 vCPUs (AMD EPYC), summing to 29 s.", "Together these used 9.0 vCPU-minutes."]}}